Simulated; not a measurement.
{"material": "amorphous Al₀.₉Sc₀.₁O₁.₅ on 4H-SiC", "family": "amorphous insulators on GaN and silicon carbide", "design": {"channel": "4H-SiC", "host": "Al", "guest": "Sc", "share": 0.1, "nitrogen": 0}, "what": "one periodic stack of amorphous Al₀.₉Sc₀.₁O₁.₅ and 4H-SiC(0001), with two interfaces", "formula": "Al41Sc5C120H24O81Si120", "method": "Quenched from the melt with the learned potential PET-MAD, and partly relaxed in r²SCAN with the channel's inner planes held. The barriers use this stack's line-up, HSE06 edges for the channel, and dielectric-dependent PBE0 edges for the vibrating glass. The channel is two mirrored halves, whose backs are capped with hydrogen and face each other across a gap.", "check_against_measurements": {"summary": "Barriers for holes were compared with 18 photoemission values from three groups, mostly of simple oxides on GaN. A change of insulator within one group's values was 0.63 eV off, against 1.03 eV for predicting no change, but among the metal oxides alone it was hardly better than predicting no change. Barriers for electrons failed the same check (1.6 eV off, no better than no change), and oxynitrides, the interface's own dipole and the other properties are unchecked.", "properties": {"barrier for holes": {"bar": "missed, with an error in a change of 0.63 eV, where 0.5 was allowed and predicting no change gives 1.03", "least_change_taken_as_resolved": "0.65 eV"}}, "failed": {"barrier for electrons": "an error in a change of 1.63 eV, against a bar of 0.50 and 1.60 for predicting no change"}}, "known_limit": "Against 12 measured cases on GaN and SiC, ten of this method's conduction edges were within about 0.8 eV, as often high as low. MgO's was about 3 eV too low, and that of an oxide of Al and Ti 1.5 eV too high. So a change in the barrier for electrons between insulators was no better than predicting none.", "caveats": ["By our own rule, a cell is partly crystallised if its cations' strongest Bragg peak is over half a perfect crystal's. Glassy ones have 0.15 to 0.4 of it, and some lie between.", "The hybrid's gaps of these glasses can miss those of real films by about 2 eV either way. Silica's is 9.9 eV against a measured 8.9 (Afanas'ev and Stesmans, 2000), and MgO's barriers on GaN are 2.3 eV for holes and 0.1 for electrons, against a measured 1.2 and 2.8 (Supardan and colleagues, 2019)."], "against_photoemission": "This very pair wasn't compared. In the check's Al₂O₃ on 4H-SiC, the insulator's conduction edge over the channel's valence edge is 0.82 eV below one group's measured value, and the barrier for holes is 0.71 eV above one group's measured value. This design may miss by another amount.", "quench_ps": 13.8, "partly_crystallised": false, "strongest_bragg_peak_of_the_cations": 0.185, "barriers_ev": {"electrons": 0.756, "holes": 3.107}, "r2scan_gap_at_one_k_point_ev": 1.635, "largest_force_left_ev_angstrom": 0.117, "structure_from_learned_potential": {"lattice_angstrom": [[9.228, 5.328, 0.0], [-9.228, 5.328, 0.0], [0.0, 0.0, 44.597]], "sites_fractional": [["Si", 0.002, 0.5071, 0.6136], ["Si", 0.1717, 0.8407, 0.6136], ["Si", 0.0063, 0.0062, 0.615], ["Si", 0.1675, 0.3399, 0.615], ["Si", 0.3451, 0.6692, 0.6154], ["Si", 0.3391, 0.1708, 0.6131], ["Si", 0.4982, 0.4972, 0.6128], ["Si", 0.6723, 0.8452, 0.615], ["Si", 0.4977, 0.9976, 0.6144], ["Si", 0.6685, 0.339, 0.6151], ["Si", 0.8321, 0.6688, 0.6138], ["Si", 0.8391, 0.1753, 0.6133], ["C", 0.1744, 0.6723, 0.6019], ["C", 0.3364, 0.0037, 0.5994], ["C", 0.1715, 0.1732, 0.6012], ["C", 0.3339, 0.5015, 0.5999], ["C", 0.5041, 0.837, 0.6001], ["C", 0.5033, 0.3354, 0.599], ["C", 0.6653, 0.6719, 0.6015], ["C", 0.8392, 0.0066, 0.6007], ["C", 0.6669, 0.1681, 0.6019], ["C", 0.8346, 0.5033, 0.5998], ["C", 0.0023, 0.8369, 0.6004], ["C", 0.0026, 0.3399, 0.5997], ["Si", 0.1683, 0.6676, 0.5585], ["Si", 0.3339, 0.0005, 0.5575], ["Si", 0.1675, 0.168, 0.5583], ["Si", 0.3329, 0.5002, 0.5578], ["Si", 0.5005, 0.8337, 0.5579], ["Si", 0.5005, 0.3335, 0.5574], ["Si", 0.6662, 0.6679, 0.5584], ["Si", 0.8342, 0.0008, 0.558], ["Si", 0.6663, 0.1668, 0.5585], ["Si", 0.8332, 0.5002, 0.5579], ["Si", 0.0005, 0.834, 0.5581], ["Si", 0.0004, 0.3343, 0.5576], ["C", 0.1667, 0.5, 0.544], ["C", 0.3333, 0.8333, 0.544], ["C", 0.1667, 1.0, 0.544], ["C", 0.3333, 0.3333, 0.544], ["C", 0.5, 0.6667, 0.544], ["C", 0.5, 0.1667, 0.544], ["C", 0.6667, 0.5, 0.544], ["C", 0.8333, 0.8333, 0.544], ["C", 0.6667, 1.0, 0.544], ["C", 0.8333, 0.3333, 0.544], ["C", 0.0, 0.6667, 0.544], ["C", 0.0, 0.1667, 0.544], ["Si", 0.1667, 0.5, 0.5016], ["Si", 0.3333, 0.8333, 0.5016], ["Si", 0.1667, 1.0, 0.5016], ["Si", 0.3333, 0.3333, 0.5016], ["Si", 0.5, 0.6667, 0.5016], ["Si", 0.5, 0.1667, 0.5016], ["Si", 0.6667, 0.5, 0.5016], ["Si", 0.8333, 0.8333, 0.5016], ["Si", 0.6667, 1.0, 0.5016], ["Si", 0.8333, 0.3333, 0.5016], ["Si", 0.0, 0.6667, 0.5016], ["Si", 0.0, 0.1667, 0.5016], ["C", 0.1667, 0.6667, 0.4874], ["C", 0.3333, 0.0, 0.4874], ["C", 0.1667, 0.1667, 0.4874], ["C", 0.3333, 0.5, 0.4874], ["C", 0.5, 0.8333, 0.4874], ["C", 0.5, 0.3333, 0.4874], ["C", 0.6667, 0.6667, 0.4874], ["C", 0.8333, 0.0, 0.4874], ["C", 0.6667, 0.1667, 0.4874], ["C", 0.8333, 0.5, 0.4874], ["C", 0.0, 0.8333, 0.4874], ["C", 0.0, 0.3333, 0.4874], ["Si", 0.1667, 0.6667, 0.4451], ["Si", 0.3333, 0.0, 0.4451], ["Si", 0.1667, 0.1667, 0.4451], ["Si", 0.3333, 0.5, 0.4451], ["Si", 0.5, 0.8333, 0.4451], ["Si", 0.5, 0.3333, 0.4451], ["Si", 0.6667, 0.6667, 0.4451], ["Si", 0.8333, 0.0, 0.4451], ["Si", 0.6667, 0.1667, 0.4451], ["Si", 0.8333, 0.5, 0.4451], ["Si", 0.0, 0.8333, 0.4451], ["Si", 0.0, 0.3333, 0.4451], ["C", 1.0, 0.5, 0.4311], ["C", 0.1667, 0.8333, 0.4311], ["C", 0.0, 0.0, 0.4311], ["C", 0.1667, 0.3333, 0.4311], ["C", 0.3333, 0.6667, 0.4311], ["C", 0.3333, 0.1667, 0.4311], ["C", 0.5, 0.5, 0.4311], ["C", 0.6667, 0.8333, 0.4311], ["C", 0.5, 1.0, 0.4311], ["C", 0.6667, 0.3333, 0.4311], ["C", 0.8333, 0.6667, 0.4311], ["C", 0.8333, 0.1667, 0.4311], ["Si", 1.0, 0.5, 0.3887], ["Si", 0.1667, 0.8333, 0.3887], ["Si", 0.0, 0.0, 0.3887], ["Si", 0.1667, 0.3333, 0.3887], ["Si", 0.3333, 0.6667, 0.3887], ["Si", 0.3333, 0.1667, 0.3887], ["Si", 0.5, 0.5, 0.3887], ["Si", 0.6667, 0.8333, 0.3887], ["Si", 0.5, 1.0, 0.3887], ["Si", 0.6667, 0.3333, 0.3887], ["Si", 0.8333, 0.6667, 0.3887], ["Si", 0.8333, 0.1667, 0.3887], ["C", 0.1667, 0.6667, 0.3745], ["C", 0.3333, 0.0, 0.3745], ["C", 0.1667, 0.1667, 0.3745], ["C", 0.3333, 0.5, 0.3745], ["C", 0.5, 0.8333, 0.3745], ["C", 0.5, 0.3333, 0.3745], ["C", 0.6667, 0.6667, 0.3745], ["C", 0.8333, 0.0, 0.3745], ["C", 0.6667, 0.1667, 0.3745], ["C", 0.8333, 0.5, 0.3745], ["C", 0.0, 0.8333, 0.3745], ["C", 0.0, 0.3333, 0.3745], ["H", 0.1667, 0.6667, 0.3505], ["H", 0.3333, 0.0, 0.3505], ["H", 0.1667, 0.1667, 0.3505], ["H", 0.3333, 0.5, 0.3505], ["H", 0.5, 0.8333, 0.3505], ["H", 0.5, 0.3333, 0.3505], ["H", 0.6667, 0.6667, 0.3505], ["H", 0.8333, 0.0, 0.3505], ["H", 0.6667, 0.1667, 0.3505], ["H", 0.8333, 0.5, 0.3505], ["H", 0.0, 0.8333, 0.3505], ["H", 0.0, 0.3333, 0.3505], ["Si", 0.0006, 0.5, 0.9984], ["Si", 0.1645, 0.8369, 0.9977], ["Si", 0.9988, 1.0, 0.0014], ["Si", 0.1694, 0.3344, 0.9985], ["Si", 0.3339, 0.6682, 0.9996], ["Si", 0.336, 0.1679, 0.0003], ["Si", 0.5008, 0.5023, 0.9998], ["Si", 0.6667, 0.837, 0.9992], ["Si", 0.5003, 0.9979, 0.9997], ["Si", 0.667, 0.3336, 0.9996], ["Si", 0.8357, 0.6659, 0.9991], ["Si", 0.8353, 0.1665, 0.999], ["C", 0.1661, 0.6692, 0.0125], ["C", 0.3334, 0.9999, 0.0133], ["C", 0.1677, 0.1665, 0.0137], ["C", 0.3335, 0.5012, 0.0142], ["C", 0.5014, 0.8337, 0.0144], ["C", 0.5014, 0.3346, 0.0143], ["C", 0.6695, 0.6698, 0.0122], ["C", 0.8324, 0.9998, 0.0145], ["C", 0.6674, 0.1669, 0.0133], ["C", 0.8334, 0.5003, 0.0138], ["C", 0.9985, 0.8325, 0.0141], ["C", 0.0022, 0.3342, 0.0129], ["Si", 0.1663, 0.6672, 0.0555], ["Si", 0.3332, 0.9997, 0.056], ["Si", 0.1671, 0.1669, 0.0563], ["Si", 0.3329, 0.5, 0.0562], ["Si", 0.5006, 0.8335, 0.0564], ["Si", 0.5001, 0.3334, 0.0564], ["Si", 0.6674, 0.6675, 0.0558], ["Si", 0.8327, 0.9998, 0.0566], ["Si", 0.667, 0.1669, 0.056], ["Si", 0.8333, 0.5002, 0.0561], ["Si", 0.9996, 0.8326, 0.0563], ["Si", 0.0008, 0.3338, 0.0557], ["C", 0.1667, 0.5, 0.0705], ["C", 0.3333, 0.8333, 0.0705], ["C", 0.1667, 1.0, 0.0705], ["C", 0.3333, 0.3333, 0.0705], ["C", 0.5, 0.6667, 0.0705], ["C", 0.5, 0.1667, 0.0705], ["C", 0.6667, 0.5, 0.0705], ["C", 0.8333, 0.8333, 0.0705], ["C", 0.6667, 1.0, 0.0705], ["C", 0.8333, 0.3333, 0.0705], ["C", 0.0, 0.6667, 0.0705], ["C", 0.0, 0.1667, 0.0705], ["Si", 0.1667, 0.5, 0.1129], ["Si", 0.3333, 0.8333, 0.1129], ["Si", 0.1667, 1.0, 0.1129], ["Si", 0.3333, 0.3333, 0.1129], ["Si", 0.5, 0.6667, 0.1129], ["Si", 0.5, 0.1667, 0.1129], ["Si", 0.6667, 0.5, 0.1129], ["Si", 0.8333, 0.8333, 0.1129], ["Si", 0.6667, 1.0, 0.1129], ["Si", 0.8333, 0.3333, 0.1129], ["Si", 0.0, 0.6667, 0.1129], ["Si", 0.0, 0.1667, 0.1129], ["C", 0.1667, 0.6667, 0.1271], ["C", 0.3333, 0.0, 0.1271], ["C", 0.1667, 0.1667, 0.1271], ["C", 0.3333, 0.5, 0.1271], ["C", 0.5, 0.8333, 0.1271], ["C", 0.5, 0.3333, 0.1271], ["C", 0.6667, 0.6667, 0.1271], ["C", 0.8333, 0.0, 0.1271], ["C", 0.6667, 0.1667, 0.1271], ["C", 0.8333, 0.5, 0.1271], ["C", 0.0, 0.8333, 0.1271], ["C", 0.0, 0.3333, 0.1271], ["Si", 0.1667, 0.6667, 0.1694], ["Si", 0.3333, 0.0, 0.1694], ["Si", 0.1667, 0.1667, 0.1694], ["Si", 0.3333, 0.5, 0.1694], ["Si", 0.5, 0.8333, 0.1694], ["Si", 0.5, 0.3333, 0.1694], ["Si", 0.6667, 0.6667, 0.1694], ["Si", 0.8333, 0.0, 0.1694], ["Si", 0.6667, 0.1667, 0.1694], ["Si", 0.8333, 0.5, 0.1694], ["Si", 0.0, 0.8333, 0.1694], ["Si", 0.0, 0.3333, 0.1694], ["C", 1.0, 0.5, 0.1834], ["C", 0.1667, 0.8333, 0.1834], ["C", 0.0, 0.0, 0.1834], ["C", 0.1667, 0.3333, 0.1834], ["C", 0.3333, 0.6667, 0.1834], ["C", 0.3333, 0.1667, 0.1834], ["C", 0.5, 0.5, 0.1834], ["C", 0.6667, 0.8333, 0.1834], ["C", 0.5, 1.0, 0.1834], ["C", 0.6667, 0.3333, 0.1834], ["C", 0.8333, 0.6667, 0.1834], ["C", 0.8333, 0.1667, 0.1834], ["Si", 1.0, 0.5, 0.2258], ["Si", 0.1667, 0.8333, 0.2258], ["Si", 0.0, 0.0, 0.2258], ["Si", 0.1667, 0.3333, 0.2258], ["Si", 0.3333, 0.6667, 0.2258], ["Si", 0.3333, 0.1667, 0.2258], ["Si", 0.5, 0.5, 0.2258], ["Si", 0.6667, 0.8333, 0.2258], ["Si", 0.5, 1.0, 0.2258], ["Si", 0.6667, 0.3333, 0.2258], ["Si", 0.8333, 0.6667, 0.2258], ["Si", 0.8333, 0.1667, 0.2258], ["C", 0.1667, 0.6667, 0.24], ["C", 0.3333, 0.0, 0.24], ["C", 0.1667, 0.1667, 0.24], ["C", 0.3333, 0.5, 0.24], ["C", 0.5, 0.8333, 0.24], ["C", 0.5, 0.3333, 0.24], ["C", 0.6667, 0.6667, 0.24], ["C", 0.8333, 0.0, 0.24], ["C", 0.6667, 0.1667, 0.24], ["C", 0.8333, 0.5, 0.24], ["C", 0.0, 0.8333, 0.24], ["C", 0.0, 0.3333, 0.24], ["H", 0.1667, 0.6667, 0.264], ["H", 0.3333, 0.0, 0.264], ["H", 0.1667, 0.1667, 0.264], ["H", 0.3333, 0.5, 0.264], ["H", 0.5, 0.8333, 0.264], ["H", 0.5, 0.3333, 0.264], ["H", 0.6667, 0.6667, 0.264], ["H", 0.8333, 0.0, 0.264], ["H", 0.6667, 0.1667, 0.264], ["H", 0.8333, 0.5, 0.264], ["H", 0.0, 0.8333, 0.264], ["H", 0.0, 0.3333, 0.264], ["O", 0.4921, 0.4307, 0.7015], ["O", 0.3638, 0.7757, 0.7044], ["O", 0.3506, 0.1849, 0.9626], ["O", 0.0493, 0.6307, 0.7074], ["O", 0.8668, 0.8885, 0.9179], ["O", 0.9101, 0.344, 0.8619], ["Al", 0.5999, 0.8319, 0.82], ["Sc", 0.2118, 0.0018, 0.8155], ["O", 0.6649, 0.8509, 0.9606], ["Al", 0.9355, 0.0768, 0.8159], ["Al", 0.2332, 0.697, 0.8354], ["O", 0.4738, 0.5468, 0.7489], ["Al", 0.6472, 0.5569, 0.8489], ["O", 0.4529, 0.0298, 0.7507], ["O", 0.2593, 0.6996, 0.7556], ["O", 0.2298, 0.1728, 0.7049], ["Al", 0.3608, 0.1127, 0.7287], ["O", 0.5938, 0.2553, 0.9052], ["O", 0.9459, 0.3501, 0.7065], ["O", 0.98, 0.9858, 0.9642], ["Al", 0.4028, 0.5527, 0.8276], ["O", 0.9256, 0.0708, 0.8547], ["O", 0.4021, 0.1307, 0.8335], ["Al", 0.4722, 0.4192, 0.7752], ["O", 0.2523, 0.9431, 0.7068], ["O", 0.934, 0.5134, 0.7627], ["O", 0.042, 0.8078, 0.9051], ["O", 0.5355, 0.826, 0.7556], ["O", 0.4958, 0.4961, 0.9636], ["Al", 0.8864, 0.474, 0.724], ["O", 0.146, 0.8548, 0.9618], ["Sc", 0.9267, 0.8978, 0.8766], ["O", 0.9829, 0.495, 0.9621], ["O", 0.3558, 0.1642, 0.6502], ["O", 0.401, 0.7077, 0.8085], ["Al", 0.0647, 0.0449, 0.6891], ["O", 0.7794, 0.3051, 0.806], ["Al", 0.9548, 0.2183, 0.7303], ["O", 0.8497, 0.4882, 0.9053], ["O", 0.0126, 0.2658, 0.8078], ["O", 0.4687, 0.9663, 0.6515], ["Al", 0.9456, 0.3782, 0.8224], ["O", 0.823, 0.6859, 0.8635], ["Al", 0.0107, 0.366, 0.669], ["Al", 0.5078, 0.838, 0.6779], ["O", 0.1575, 0.3571, 0.6516], ["O", 0.5999, 0.6562, 0.8224], ["O", 0.3664, 0.2577, 0.7531], ["Al", 0.503, 0.0428, 0.8386], ["O", 0.5514, 0.6979, 0.6986], ["Al", 0.6278, 0.1091, 0.7309], ["O", 0.6566, 0.3439, 0.6511], ["Al", 0.3495, 0.0126, 0.6722], ["O", 0.5467, 0.9703, 0.8079], ["Al", 0.2086, 0.8876, 0.88], ["Al", 0.9193, 0.7661, 0.735], ["O", 0.8384, 0.1484, 0.9632], ["Al", 0.4913, 0.7786, 0.9405], ["Al", 0.1579, 0.2737, 0.787], ["Al", 0.8413, 0.0103, 0.9426], ["O", 0.3162, 0.6041, 0.8573], ["O", 0.6495, 0.1318, 0.8631], ["Al", 0.2129, 0.7745, 0.7231], ["O", 0.0946, 0.0888, 0.7979], ["Al", 0.3478, 0.3438, 0.9483], ["O", 0.0098, 0.0157, 0.6512], ["Al", 0.9745, 0.2321, 0.8789], ["O", 0.4955, 0.9881, 0.9631], ["Al", 0.8307, 0.4845, 0.9457], ["Al", 0.6761, 0.0137, 0.8858], ["Al", 0.4125, 0.5403, 0.6772], ["Al", 0.9473, 0.6431, 0.8836], ["Al", 0.0971, 0.6634, 0.7788], ["O", 0.8509, 0.6621, 0.9603], ["O", 0.2389, 0.8281, 0.8029], ["O", 0.9422, 0.1043, 0.6995], ["Sc", 0.4439, 0.2584, 0.8777], ["O", 0.0005, 0.5077, 0.6506], ["O", 0.5284, 0.9079, 0.9098], ["O", 0.4494, 0.4625, 0.8584], ["O", 0.7189, 0.3027, 0.7382], ["Sc", 0.995, 0.7191, 0.6743], ["O", 0.3892, 0.6705, 0.6516], ["Al", 0.7905, 0.042, 0.6755], ["O", 0.3772, 0.3487, 0.91], ["O", 0.1821, 0.86, 0.6507], ["Sc", 0.4645, 0.1149, 0.9354], ["O", 0.9805, 0.8651, 0.7013], ["O", 0.3653, 0.8709, 0.8592], ["O", 0.3466, 0.68, 0.9636], ["O", 0.2841, 0.4884, 0.7071], ["O", 0.1885, 0.3294, 0.9624], ["O", 0.0874, 0.5567, 0.8121], ["O", 0.4747, 0.4639, 0.6489], ["O", 0.7931, 0.5871, 0.7185], ["Al", 0.7237, 0.9104, 0.7605], ["O", 0.6546, 0.3995, 0.8557], ["Al", 0.9895, 0.8407, 0.9429], ["O", 0.3313, 0.4052, 0.8002], ["Al", 0.7397, 0.3264, 0.8785], ["O", 0.6415, 0.4559, 0.7827], ["O", 0.1161, 0.9474, 0.8539], ["O", 0.6727, 0.3406, 0.9624], ["O", 0.768, 0.7862, 0.7441], ["O", 0.1248, 0.2865, 0.7486], ["Al", 0.3319, 0.4671, 0.8894], ["Al", 0.3006, 0.3432, 0.7245], ["Al", 0.404, 0.668, 0.7316], ["O", 0.8586, 0.1952, 0.651], ["O", 0.485, 0.1677, 0.6971], ["O", 0.0728, 0.7939, 0.7554], ["O", 0.6779, 0.8863, 0.652], ["O", 0.3293, 0.0488, 0.8989], ["O", 0.6413, 0.0109, 0.6977], ["O", 0.8387, 0.1123, 0.9056], ["Al", 0.751, 0.3834, 0.7759], ["O", 0.1537, 0.3367, 0.8829], ["O", 0.4276, 0.6429, 0.9085], ["Al", 0.4113, 0.8562, 0.7799], ["O", 0.6169, 0.86, 0.8602], ["Al", 0.6289, 0.6061, 0.7223], ["Al", 0.5085, 0.3189, 0.6731], ["Al", 0.4405, 0.7665, 0.88], ["O", 0.8281, 0.665, 0.6496], ["O", 0.7748, 0.9354, 0.7997], ["O", 0.7882, 0.0932, 0.7479], ["O", 0.1092, 0.6945, 0.8644]]}, "structure_after_r2scan": {"lattice_angstrom": [[9.228, 5.328, 0.0], [-9.228, 5.328, 0.0], [0.0, 0.0, 44.597]], "sites_fractional": [["Si", 0.9993, 0.5027, 0.6145], ["Si", 0.1677, 0.836, 0.6138], ["Si", 0.0026, 0.0007, 0.6157], ["Si", 0.1662, 0.3367, 0.6152], ["Si", 0.3411, 0.6649, 0.615], ["Si", 0.3358, 0.1664, 0.6133], ["Si", 0.4958, 0.4933, 0.6132], ["Si", 0.6688, 0.8397, 0.615], ["Si", 0.4939, 0.9925, 0.6148], ["Si", 0.6656, 0.3347, 0.6158], ["Si", 0.8299, 0.6652, 0.6144], ["Si", 0.8362, 0.1708, 0.6138], ["C", 0.171, 0.6681, 0.6021], ["C", 0.3334, 0.9996, 0.5996], ["C", 0.1681, 0.1691, 0.6017], ["C", 0.332, 0.498, 0.5998], ["C", 0.5014, 0.833, 0.6002], ["C", 0.501, 0.3317, 0.5992], ["C", 0.6633, 0.6678, 0.6018], ["C", 0.8366, 0.0028, 0.6011], ["C", 0.6643, 0.1642, 0.6024], ["C", 0.8324, 0.4996, 0.6004], ["C", 0.9994, 0.8333, 0.6005], ["C", 0.0004, 0.3361, 0.6003], ["Si", 0.1676, 0.6668, 0.5585], ["Si", 0.3335, 0.9998, 0.5576], ["Si", 0.1669, 0.1674, 0.5585], ["Si", 0.3326, 0.4994, 0.5578], ["Si", 0.5002, 0.8331, 0.5579], ["Si", 0.5003, 0.3329, 0.5576], ["Si", 0.6658, 0.6671, 0.5585], ["Si", 0.8339, 0.0002, 0.5583], ["Si", 0.6658, 0.166, 0.5587], ["Si", 0.8329, 0.4995, 0.5582], ["Si", 0.9999, 0.8334, 0.5582], ["Si", 0.0001, 0.3339, 0.5579], ["C", 0.1667, 0.5, 0.544], ["C", 0.3333, 0.8333, 0.544], ["C", 0.1667, 1.0, 0.544], ["C", 0.3333, 0.3333, 0.544], ["C", 0.5, 0.6667, 0.544], ["C", 0.5, 0.1667, 0.544], ["C", 0.6667, 0.5, 0.544], ["C", 0.8333, 0.8333, 0.544], ["C", 0.6667, 1.0, 0.544], ["C", 0.8333, 0.3333, 0.544], ["C", 0.0, 0.6667, 0.544], ["C", 0.0, 0.1667, 0.544], ["Si", 0.1667, 0.5, 0.5016], ["Si", 0.3333, 0.8333, 0.5016], ["Si", 0.1667, 1.0, 0.5016], ["Si", 0.3333, 0.3333, 0.5016], ["Si", 0.5, 0.6667, 0.5016], ["Si", 0.5, 0.1667, 0.5016], ["Si", 0.6667, 0.5, 0.5016], ["Si", 0.8333, 0.8333, 0.5016], ["Si", 0.6667, 1.0, 0.5016], ["Si", 0.8333, 0.3333, 0.5016], ["Si", 0.0, 0.6667, 0.5016], ["Si", 0.0, 0.1667, 0.5016], ["C", 0.1667, 0.6667, 0.4874], ["C", 0.3333, 0.0, 0.4874], ["C", 0.1667, 0.1667, 0.4874], ["C", 0.3333, 0.5, 0.4874], ["C", 0.5, 0.8333, 0.4874], ["C", 0.5, 0.3333, 0.4874], ["C", 0.6667, 0.6667, 0.4874], ["C", 0.8333, 0.0, 0.4874], ["C", 0.6667, 0.1667, 0.4874], ["C", 0.8333, 0.5, 0.4874], ["C", 0.0, 0.8333, 0.4874], ["C", 0.0, 0.3333, 0.4874], ["Si", 0.1667, 0.6667, 0.4451], ["Si", 0.3333, 0.0, 0.4451], ["Si", 0.1667, 0.1667, 0.4451], ["Si", 0.3333, 0.5, 0.4451], ["Si", 0.5, 0.8333, 0.4451], ["Si", 0.5, 0.3333, 0.4451], ["Si", 0.6667, 0.6667, 0.4451], ["Si", 0.8333, 0.0, 0.4451], ["Si", 0.6667, 0.1667, 0.4451], ["Si", 0.8333, 0.5, 0.4451], ["Si", 0.0, 0.8333, 0.4451], ["Si", 0.0, 0.3333, 0.4451], ["C", 1.0, 0.5, 0.4311], ["C", 0.1667, 0.8333, 0.4311], ["C", 0.0, 0.0, 0.4311], ["C", 0.1667, 0.3333, 0.4311], ["C", 0.3333, 0.6667, 0.4311], ["C", 0.3333, 0.1667, 0.4311], ["C", 0.5, 0.5, 0.4311], ["C", 0.6667, 0.8333, 0.4311], ["C", 0.5, 1.0, 0.4311], ["C", 0.6667, 0.3333, 0.4311], ["C", 0.8333, 0.6667, 0.4311], ["C", 0.8333, 0.1667, 0.4311], ["Si", 1.0, 0.5, 0.3887], ["Si", 0.1667, 0.8333, 0.3887], ["Si", 0.0, 0.0, 0.3887], ["Si", 0.1667, 0.3333, 0.3887], ["Si", 0.3333, 0.6667, 0.3887], ["Si", 0.3333, 0.1667, 0.3887], ["Si", 0.5, 0.5, 0.3887], ["Si", 0.6667, 0.8333, 0.3887], ["Si", 0.5, 1.0, 0.3887], ["Si", 0.6667, 0.3333, 0.3887], ["Si", 0.8333, 0.6667, 0.3887], ["Si", 0.8333, 0.1667, 0.3887], ["C", 0.1667, 0.6667, 0.3745], ["C", 0.3333, 0.0, 0.3745], ["C", 0.1667, 0.1667, 0.3745], ["C", 0.3333, 0.5, 0.3745], ["C", 0.5, 0.8333, 0.3745], ["C", 0.5, 0.3333, 0.3745], ["C", 0.6667, 0.6667, 0.3745], ["C", 0.8333, 0.0, 0.3745], ["C", 0.6667, 0.1667, 0.3745], ["C", 0.8333, 0.5, 0.3745], ["C", 0.0, 0.8333, 0.3745], ["C", 0.0, 0.3333, 0.3745], ["H", 0.1667, 0.6667, 0.3505], ["H", 0.3333, 0.0, 0.3505], ["H", 0.1667, 0.1667, 0.3505], ["H", 0.3333, 0.5, 0.3505], ["H", 0.5, 0.8333, 0.3505], ["H", 0.5, 0.3333, 0.3505], ["H", 0.6667, 0.6667, 0.3505], ["H", 0.8333, 0.0, 0.3505], ["H", 0.6667, 0.1667, 0.3505], ["H", 0.8333, 0.5, 0.3505], ["H", 0.0, 0.8333, 0.3505], ["H", 0.0, 0.3333, 0.3505], ["Si", 0.9998, 0.4986, 0.9988], ["Si", 0.1653, 0.8377, 0.9978], ["Si", 0.997, 0.9978, 0.0014], ["Si", 0.1683, 0.3332, 0.999], ["Si", 0.3328, 0.6672, 0.9999], ["Si", 0.3344, 0.1671, 0.0014], ["Si", 0.4987, 0.5014, 0.9999], ["Si", 0.6645, 0.8336, 0.9997], ["Si", 0.5007, 0.9999, 0.0002], ["Si", 0.666, 0.3333, 0.0003], ["Si", 0.8349, 0.664, 0.9997], ["Si", 0.8341, 0.1642, 0.9991], ["C", 0.1657, 0.669, 0.0123], ["C", 0.3328, 0.9996, 0.0137], ["C", 0.1654, 0.1646, 0.014], ["C", 0.3327, 0.5006, 0.0144], ["C", 0.5003, 0.8332, 0.0143], ["C", 0.5, 0.3349, 0.0144], ["C", 0.6682, 0.6674, 0.0124], ["C", 0.8309, 0.9975, 0.0146], ["C", 0.668, 0.167, 0.0137], ["C", 0.8336, 0.4997, 0.0144], ["C", 0.9985, 0.8316, 0.014], ["C", 0.001, 0.3328, 0.0129], ["Si", 0.1663, 0.6672, 0.0555], ["Si", 0.3328, 0.9994, 0.0562], ["Si", 0.1663, 0.1663, 0.0564], ["Si", 0.3328, 0.4999, 0.0563], ["Si", 0.5004, 0.8334, 0.0564], ["Si", 0.5, 0.3337, 0.0565], ["Si", 0.667, 0.6668, 0.0559], ["Si", 0.8323, 0.9992, 0.0565], ["Si", 0.6672, 0.1668, 0.056], ["Si", 0.8335, 0.5001, 0.0563], ["Si", 0.9997, 0.8324, 0.0563], ["Si", 0.0004, 0.3334, 0.0557], ["C", 0.1667, 0.5, 0.0705], ["C", 0.3333, 0.8333, 0.0705], ["C", 0.1667, 1.0, 0.0705], ["C", 0.3333, 0.3333, 0.0705], ["C", 0.5, 0.6667, 0.0705], ["C", 0.5, 0.1667, 0.0705], ["C", 0.6667, 0.5, 0.0705], ["C", 0.8333, 0.8333, 0.0705], ["C", 0.6667, 1.0, 0.0705], ["C", 0.8333, 0.3333, 0.0705], ["C", 0.0, 0.6667, 0.0705], ["C", 0.0, 0.1667, 0.0705], ["Si", 0.1667, 0.5, 0.1129], ["Si", 0.3333, 0.8333, 0.1129], ["Si", 0.1667, 1.0, 0.1129], ["Si", 0.3333, 0.3333, 0.1129], ["Si", 0.5, 0.6667, 0.1129], ["Si", 0.5, 0.1667, 0.1129], ["Si", 0.6667, 0.5, 0.1129], ["Si", 0.8333, 0.8333, 0.1129], ["Si", 0.6667, 1.0, 0.1129], ["Si", 0.8333, 0.3333, 0.1129], ["Si", 0.0, 0.6667, 0.1129], ["Si", 0.0, 0.1667, 0.1129], ["C", 0.1667, 0.6667, 0.1271], ["C", 0.3333, 0.0, 0.1271], ["C", 0.1667, 0.1667, 0.1271], ["C", 0.3333, 0.5, 0.1271], ["C", 0.5, 0.8333, 0.1271], ["C", 0.5, 0.3333, 0.1271], ["C", 0.6667, 0.6667, 0.1271], ["C", 0.8333, 0.0, 0.1271], ["C", 0.6667, 0.1667, 0.1271], ["C", 0.8333, 0.5, 0.1271], ["C", 0.0, 0.8333, 0.1271], ["C", 0.0, 0.3333, 0.1271], ["Si", 0.1667, 0.6667, 0.1694], ["Si", 0.3333, 0.0, 0.1694], ["Si", 0.1667, 0.1667, 0.1694], ["Si", 0.3333, 0.5, 0.1694], ["Si", 0.5, 0.8333, 0.1694], ["Si", 0.5, 0.3333, 0.1694], ["Si", 0.6667, 0.6667, 0.1694], ["Si", 0.8333, 0.0, 0.1694], ["Si", 0.6667, 0.1667, 0.1694], ["Si", 0.8333, 0.5, 0.1694], ["Si", 0.0, 0.8333, 0.1694], ["Si", 0.0, 0.3333, 0.1694], ["C", 1.0, 0.5, 0.1834], ["C", 0.1667, 0.8333, 0.1834], ["C", 0.0, 0.0, 0.1834], ["C", 0.1667, 0.3333, 0.1834], ["C", 0.3333, 0.6667, 0.1834], ["C", 0.3333, 0.1667, 0.1834], ["C", 0.5, 0.5, 0.1834], ["C", 0.6667, 0.8333, 0.1834], ["C", 0.5, 1.0, 0.1834], ["C", 0.6667, 0.3333, 0.1834], ["C", 0.8333, 0.6667, 0.1834], ["C", 0.8333, 0.1667, 0.1834], ["Si", 1.0, 0.5, 0.2258], ["Si", 0.1667, 0.8333, 0.2258], ["Si", 0.0, 0.0, 0.2258], ["Si", 0.1667, 0.3333, 0.2258], ["Si", 0.3333, 0.6667, 0.2258], ["Si", 0.3333, 0.1667, 0.2258], ["Si", 0.5, 0.5, 0.2258], ["Si", 0.6667, 0.8333, 0.2258], ["Si", 0.5, 1.0, 0.2258], ["Si", 0.6667, 0.3333, 0.2258], ["Si", 0.8333, 0.6667, 0.2258], ["Si", 0.8333, 0.1667, 0.2258], ["C", 0.1667, 0.6667, 0.24], ["C", 0.3333, 0.0, 0.24], ["C", 0.1667, 0.1667, 0.24], ["C", 0.3333, 0.5, 0.24], ["C", 0.5, 0.8333, 0.24], ["C", 0.5, 0.3333, 0.24], ["C", 0.6667, 0.6667, 0.24], ["C", 0.8333, 0.0, 0.24], ["C", 0.6667, 0.1667, 0.24], ["C", 0.8333, 0.5, 0.24], ["C", 0.0, 0.8333, 0.24], ["C", 0.0, 0.3333, 0.24], ["H", 0.1667, 0.6667, 0.264], ["H", 0.3333, 0.0, 0.264], ["H", 0.1667, 0.1667, 0.264], ["H", 0.3333, 0.5, 0.264], ["H", 0.5, 0.8333, 0.264], ["H", 0.5, 0.3333, 0.264], ["H", 0.6667, 0.6667, 0.264], ["H", 0.8333, 0.0, 0.264], ["H", 0.6667, 0.1667, 0.264], ["H", 0.8333, 0.5, 0.264], ["H", 0.0, 0.8333, 0.264], ["H", 0.0, 0.3333, 0.264], ["O", 0.474, 0.4068, 0.7018], ["O", 0.3554, 0.754, 0.7042], ["O", 0.3457, 0.1823, 0.9639], ["O", 0.035, 0.6196, 0.7099], ["O", 0.8669, 0.8819, 0.9178], ["O", 0.8783, 0.3078, 0.8627], ["Al", 0.5788, 0.7987, 0.8212], ["Sc", 0.1791, 0.961, 0.8132], ["O", 0.6602, 0.8358, 0.9607], ["Al", 0.9114, 0.047, 0.8161], ["Al", 0.2065, 0.6592, 0.8365], ["O", 0.4534, 0.5197, 0.7488], ["Al", 0.6197, 0.5175, 0.8497], ["O", 0.4383, 0.0131, 0.7502], ["O", 0.2358, 0.6797, 0.7558], ["O", 0.2133, 0.1497, 0.7055], ["Al", 0.3468, 0.0933, 0.7286], ["O", 0.5566, 0.2126, 0.9074], ["O", 0.9362, 0.3357, 0.7069], ["O", 0.9745, 0.9775, 0.9643], ["Al", 0.3793, 0.5183, 0.828], ["O", 0.8983, 0.0363, 0.8549], ["O", 0.3667, 0.0856, 0.8337], ["Al", 0.4526, 0.3928, 0.7755], ["O", 0.24, 0.9207, 0.7068], ["O", 0.9147, 0.4874, 0.763], ["O", 0.0175, 0.7721, 0.9054], ["O", 0.5122, 0.7967, 0.7565], ["O", 0.4897, 0.5003, 0.963], ["Al", 0.87, 0.4539, 0.7244], ["O", 0.153, 0.8619, 0.9612], ["Sc", 0.9007, 0.863, 0.876], ["O", 0.9831, 0.4936, 0.9626], ["O", 0.3505, 0.1562, 0.6503], ["O", 0.3767, 0.6712, 0.8093], ["Al", 0.0467, 0.0246, 0.6904], ["O", 0.7544, 0.2755, 0.8059], ["Al", 0.9366, 0.1987, 0.731], ["O", 0.8247, 0.4539, 0.9067], ["O", 0.9891, 0.2371, 0.8089], ["O", 0.4596, 0.9548, 0.6517], ["Al", 0.9173, 0.3462, 0.8233], ["O", 0.7911, 0.6467, 0.8656], ["Al", 0.0073, 0.3581, 0.6697], ["Al", 0.499, 0.8218, 0.6773], ["O", 0.1601, 0.3571, 0.6523], ["O", 0.5764, 0.6226, 0.8239], ["O", 0.3492, 0.2338, 0.7531], ["Al", 0.4716, 0.003, 0.8396], ["O", 0.5337, 0.6732, 0.6983], ["Al", 0.6107, 0.0879, 0.7312], ["O", 0.6525, 0.3369, 0.6519], ["Al", 0.3387, 0.0005, 0.672], ["O", 0.5218, 0.9336, 0.8092], ["Al", 0.177, 0.8478, 0.8787], ["Al", 0.8978, 0.7429, 0.7375], ["O", 0.8368, 0.1409, 0.9634], ["Al", 0.4859, 0.7236, 0.9402], ["Al", 0.1341, 0.246, 0.7876], ["Al", 0.8315, 0.998, 0.943], ["O", 0.29, 0.5655, 0.8581], ["O", 0.6138, 0.0931, 0.865], ["Al", 0.2098, 0.7542, 0.7218], ["O", 0.0699, 0.0618, 0.798], ["Al", 0.3441, 0.3382, 0.9484], ["O", 0.0027, 0.0029, 0.652], ["Al", 0.9444, 0.1966, 0.879], ["O", 0.4955, 0.9975, 0.964], ["Al", 0.8281, 0.4777, 0.9468], ["Al", 0.6443, 0.9774, 0.8876], ["Al", 0.388, 0.5193, 0.6758], ["Al", 0.9193, 0.6061, 0.8842], ["Al", 0.0714, 0.638, 0.7801], ["O", 0.8519, 0.6591, 0.9609], ["O", 0.2199, 0.7927, 0.8045], ["O", 0.9264, 0.0864, 0.7003], ["Sc", 0.4142, 0.2181, 0.878], ["O", 0.9978, 0.5013, 0.6517], ["O", 0.5044, 0.8589, 0.9117], ["O", 0.4202, 0.421, 0.8577], ["O", 0.7043, 0.2804, 0.7379], ["Sc", 0.9898, 0.7114, 0.6755], ["O", 0.38, 0.6613, 0.6514], ["Al", 0.7793, 0.0318, 0.6755], ["O", 0.3543, 0.3155, 0.9103], ["O", 0.174, 0.852, 0.6511], ["Sc", 0.4102, 0.069, 0.9362], ["O", 0.9674, 0.8478, 0.7043], ["O", 0.3383, 0.8307, 0.8606], ["O", 0.344, 0.6742, 0.9638], ["O", 0.2668, 0.4675, 0.7073], ["O", 0.1879, 0.328, 0.963], ["O", 0.0598, 0.5249, 0.8128], ["O", 0.4695, 0.4569, 0.6492], ["O", 0.7751, 0.5644, 0.7194], ["Al", 0.7015, 0.8847, 0.7609], ["O", 0.6256, 0.3605, 0.8579], ["Al", 0.9858, 0.8328, 0.9427], ["O", 0.3094, 0.375, 0.8001], ["Al", 0.7077, 0.2874, 0.8816], ["O", 0.6215, 0.4293, 0.7833], ["O", 0.0812, 0.8997, 0.8515], ["O", 0.6723, 0.3465, 0.964], ["O", 0.742, 0.7592, 0.7439], ["O", 0.1064, 0.264, 0.7491], ["Al", 0.3029, 0.4248, 0.8885], ["Al", 0.286, 0.322, 0.7247], ["Al", 0.3929, 0.644, 0.7309], ["O", 0.8561, 0.1878, 0.6516], ["O", 0.4712, 0.1504, 0.697], ["O", 0.0302, 0.7722, 0.7642], ["O", 0.6702, 0.8756, 0.6523], ["O", 0.2887, 0.0108, 0.8973], ["O", 0.6283, 0.9931, 0.698], ["O", 0.8085, 0.0846, 0.9061], ["Al", 0.7313, 0.3574, 0.7758], ["O", 0.1241, 0.2951, 0.8832], ["O", 0.4082, 0.5968, 0.9082], ["Al", 0.3855, 0.8142, 0.7823], ["O", 0.5915, 0.8259, 0.8613], ["Al", 0.611, 0.5817, 0.7216], ["Al", 0.5004, 0.3048, 0.6732], ["Al", 0.4153, 0.7262, 0.8813], ["O", 0.8266, 0.662, 0.6503], ["O", 0.751, 0.9033, 0.8], ["O", 0.7698, 0.0698, 0.7487], ["O", 0.0807, 0.6544, 0.865]]}, "definitions": "The barrier for holes is the channel's valence edge less the insulator's, and that for electrons is the insulator's conduction edge less the channel's. By our own rule, the glass's valence edge passes over one filled level for every 20 anions, which in oxides usually puts it 0.2 to 0.7 eV under the highest, and with nitrogen can put it further. Its conduction edge passes over up to as many empty levels that are spread over fewer than ten atoms.", "run_times": ["r²SCAN and HSE06 on the channel's crystal (8 atoms): 8 s on 16 vCPUs (Intel Xeon).", "melt, quench and vibrations of the glass with PET-MAD, 6 runs (125 atoms): 1,288 to 2,532 s each on 4 vCPUs (AMD EPYC, Intel Xeon).", "r²SCAN relaxation of the glass in the DFT code, 6 runs (125 atoms): 91 to 264 s each on 16 vCPUs (AMD EPYC).", "levels of the glass in the DFT code, once with HSE06 and twice with dielectric-dependent PBE0, 6 runs (125 atoms): 146 to 462 s each on 16 vCPUs (AMD EPYC, Intel Xeon).", "melt and quench of the insulator on the channel with PET-MAD, 10 runs (295 atoms): 708 to 4,097 s each on 16 vCPUs (AMD EPYC, Intel Xeon).", "r²SCAN relaxation of the stack in the DFT code, 10 runs (391 atoms): 145 to 469 s each on 16 vCPUs (AMD EPYC, Intel Xeon)."]}